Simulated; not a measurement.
{"formula": "Ru2AlSn", "space_group": "P4/mmm", "property": "plasma frequency and Fermi velocity", "method": {"name": "r²SCAN", "program": "The DFT code and BoltzTraP2 26.3.1", "known_error": "In our tests on 28 metals, its plasma frequencies missed the measured ones by 13% in the median and were mostly too high, most of all in the magnets Fe and FeSn, at 1.7 and 2.6 times the measured."}, "notes": ["BoltzTraP2 interpolated the bands from 315 irreducible k-points. The sums over the Fermi surface are at 300 K, without spin–orbit coupling. The plasma frequency is Drude's, unscreened. All electrons are taken to have one mean free path λ, which isn't calculated. Correlations that make electrons heavier are left out."], "values": {"plasma_frequency_eV": 5.89, "rms_fermi_velocity_1e5_m_per_s": 7.93, "resistivity_times_mean_free_path_1e-16_ohm_m2": 12.1, "lowest_plasma_frequency_eV": 5.86, "highest_plasma_frequency_eV": 5.94, "resistivity_times_mean_free_path_along_best_axis_1e-16_ohm_m2": 11.3, "resistivity_times_mean_free_path_along_worst_axis_1e-16_ohm_m2": 12.6}, "structure": {"cell": {"a": 4.368, "c": 3.109}, "sites": [["Ru", "2e", 0, 0.5, 0.5], ["Al", "1a", 0, 0, 0], ["Sn", "1c", 0.5, 0.5, 0]], "relaxed_in": "r²SCAN", "starting_structure": "a calculated one from the Alexandria database"}, "ground_state": {"method": "r²SCAN", "program": "dft", "energy_above_hull_meV_per_atom": 21, "magnetic_order": "none"}, "notes_on_the_results": {"notes": ["The plasma frequency is 5.86 eV in the ab plane and 5.94 along c, with a root mean square of 5.89. On their own k-mesh, these sums have 0.31 states per eV and atom at the Fermi level.", "The resistivity times λ is 12.6 × 10⁻¹⁶ Ω m² in the ab plane and 11.3 along c, with a harmonic mean of 12.1.", "The remaining notes are on the crystal's structure and ground state.", "Another structure of this formula, one built by analogy with a form of Ru₂AlGe, in space group Fm-3m, lies 17 meV per atom below the crystal."]}, "run_times": {"this_property": ["r²SCAN single point with band energies, 3 runs (4 atoms, 784 k-points): from 9 s (bands at 135 k-points) to 19 s (bands at 320 k-points) on 4 vCPUs (Intel Xeon), summing to 44 s.", "BoltzTraP2, band interpolation and Boltzmann transport, 2 runs (4 atoms, 4 bands): 10 s (315 irreducible k-points) and 11 s (135 irreducible k-points) on 4 vCPUs (Intel Xeon).", "Together these used 4.3 vCPU-minutes."]}}